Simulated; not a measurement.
{"formula": "Cu(O2)F3", "space_group": "P2/m", "property": "surface energy and band edges", "of": {"face": "(1 0 0)", "termination": "half a plane of Cu, with F at 0.14 Å beneath it as cut"}, "method": {"name": "r²SCAN+rVV10 on a slab", "program": "dft"}, "notes": ["The cut leaves half of one plane on each side, and a face that ends in a whole plane can have very different values.", "The cut breaks 15.6 Cu–F (1.88 to 1.91 Å) bonds per nm², for the two new faces together.", "The slab is bare and stoichiometric. A learned potential (PET-OMat) chose its cut and starting positions, from which r²SCAN+rVV10 relaxed it, with its middle held.", "The remaining notes are on the crystal's structure and ground state.", "Without a U, the gap in r²SCAN+rVV10 of a compound with moments on an open d shell can be several times too narrow.", "r²SCAN+rVV10 can choose the wrong magnetic order, or give one to a crystal that really has none."], "caution": "Some of these results are doubtful; see the notes after them.", "structure": {"cell": {"a": 3.765, "b": 2.898, "c": 6.65, "beta": 96.1}, "sites": [["Cu", "1a", 0, 0, 0], ["O", "2m", 0.3454, 0, 0.5116], ["F", "1d", 0.5, 0, 0], ["F", "2n", 0.0374, 0.5, 0.1875]], "relaxed_in": "r²SCAN+rVV10", "starting_structure": "a calculated one from the Alexandria database", "slab": {"atoms": 120, "thickness_A": 18.7, "surface_cell": {"a": 7.25, "b": 10.95, "gamma": 76.1}}}, "values": {"surface_energy_J_per_m2": null, "ionisation_energy_eV": null, "electron_affinity_eV": null}, "ground_state": {"method": "r²SCAN+rVV10", "program": "dft", "energy_above_hull_meV_per_atom": 26, "magnetic_order": "antiferromagnetic"}, "notes_on_the_results": {"notes": ["More than 3.5 Å below the face, neighbouring atoms move 0.6 Å against each other as the slab relaxes, so it may no longer be a piece of this crystal. So its figures are unreliable, and none is given as a value.", "The remaining notes are on the crystal's structure and ground state.", "The crystal's relaxation began in space group P-1 with 6 atoms in the primitive cell, and ended within 0.03 Å of the higher symmetry of space group P2/m."], "on_the_method": {"known_error": "None applies, since it gives no value."}}, "run_times": {"this_property": ["The learned potential PET-OMat, first guess at the structure, which DFT may not use (12 atoms): 11 s on 4 vCPUs (AMD EPYC).", "The learned potential PET-OMat, screening and relaxations of candidate slabs, 3 runs (at most 96 atoms): from 3.2 min (1 face) to 10 min (13 faces) on 16 vCPUs (AMD EPYC), summing to 18 min.", "r²SCAN+rVV10 single point, 13 runs (spin-polarised): from 11 s (12 atoms, 6×6×6 k-mesh) to 16 min (120 atoms, 40 k-points, cell with vacuum) on 16 vCPUs (AMD EPYC), summing to 31 min.", "r²SCAN+rVV10 relaxation in a fixed cell, 7 runs (spin-polarised, cell with vacuum): from 26 s (36 atoms, 25 k-points, 2 steps) to 19 min (120 atoms, 20 k-points, 7 steps) on 16 vCPUs (AMD EPYC), summing to 52 min.", "r²SCAN+rVV10 single point with band energies, 4 runs (spin-polarised): from 8 s (12 atoms, 147 k-points, bands at 1 k-point) to 20 min (120 atoms, 40 k-points, bands at 17 k-points, cell with vacuum) on 16 vCPUs (AMD EPYC), summing to 28 min.", "r²SCAN+rVV10 single point with band energies (12 atoms, 63 k-points, bands at 1 k-point, spin-polarised): 14 s on 4 vCPUs (AMD EPYC).", "HSE06 single point with band energies, 2 runs (12 atoms, 63 k-points, bands at 9 k-points, spin-polarised): 29 to 35 s each on 16 vCPUs (AMD EPYC).", "PBEsol+U single point, 6 runs (12 atoms, 18 k-points, spin-polarised): 6 to 10 s each on 4 vCPUs (AMD EPYC), summing to 48 s.", "PBEsol+U search for the lowest filling of the orbitals (12 atoms, 18 k-points, spin-polarised, light settings): 60 s on 4 vCPUs (AMD EPYC).", "HSE06 single point with band energies (12 atoms, 63 k-points, bands at 8 k-points, spin-polarised): 41 s on 16 vCPUs (AMD EPYC).", "HSE06 single point, 2 runs (spin-polarised, cell with vacuum): 73 s (24 atoms, 16 k-points) and 9.3 min (96 atoms, 4 k-points) on 16 vCPUs (AMD EPYC).", "Together these used 38 vCPU-hours.", "These runs were for 3 cuts of its faces together."]}}